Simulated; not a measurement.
{"title": "Ag dissolved in Ru₂Al₃", "series": ["Ag in intermetallic compounds, on a host atom's site", "Guests in Ru₂Al₃, on the Al site", "Guests in Ru₂Al₃, on the Ru site"], "method": "Plane-wave PAW DFT in our DFT code, in a neutral periodic cell of the ideal crystal, of fixed size, at 0 K, with no zero-point energy or spin–orbit coupling. The learned potential PET-MAD-S 1.6 proposed starting structures, and gives none of the values. r²SCAN relaxed them with quicker settings: a 2×2×2 k-mesh, a smearing of 0.2 eV, coarser grids, larger cores for a host's late metals, and plane waves that fade out around 390 eV. r²SCAN's energies are single points at those structures, on a 5×5×5 mesh (interpolated from a coarser one) with that cutoff at 450 eV and a search for lower electronic and magnetic states, and are extrapolated from a smearing of 0.1 eV to none. PBEsol, RPBE and optB86b-vdW gave single points on the coarse mesh, with spin only where r²SCAN has moments and with those structures stretched to each one's own lattice, and take r²SCAN's correction for the mesh.", "definitions": "A solution energy is that of putting one guest atom in the crystal, and is positive where that costs energy. The guest comes from face-centred cubic Ag. A removed host atom goes to a reservoir at either of two limits. Each is where the host meets that pure element (hexagonal close-packed Ru; face-centred cubic Al) or, if that comes first, where the other element's vacancies cost nothing. Each method has its own limits, which are named as in r²SCAN. These are outer bounds, which ignore antisites, the host's other compounds and any that the guest would form. A relaxation volume is by how much the defect would swell the crystal at a fixed shape (which the bulk modulus also assumes), from the cell's pressure. The strain energy is roughly what that swelling would take off the solution energy, and hasn't been taken off. A route's highest saddle includes the making of any vacancy, and so is its activation energy in equilibrium, along its easiest direction. Routes and sites that aren't listed aren't compared, and may be lower.", "known_errors": "These solution energies haven't been checked against measurements. In compounds, activation energies were on average 51% off the measured ones, and 9 of 10 were too high. That misses our mark for the values. In tests, a final mesh 1.6 times as dense moved 9 solution energies by 0.03 eV on average (0.9% of their size, and 0.06 eV at most). Cells of twice the size moved 15 solution energies by 0.05 eV on average (1.4% of their size, and 0.19 eV at most). VASP in our DFT code's place moved 9 solution energies by 0.01 eV on average (0.3% of their size, and 0.03 eV at most).", "doubts": ["Some of these results are doubtful; see the notes after them."], "host": {"name": "Ru₂Al₃", "structure": "Os₂Al₃ type", "space_group": "I4/mmm (139)", "r²SCAN lattice constants, Å": [3.077, 3.077, 14.287], "r²SCAN bulk modulus, GPa": 194, "supercell": "125 sites, at least 13.01 Å from their images", "formation energy, eV per atom": {"r²SCAN": -0.77, "PBEsol": -0.67, "RPBE": -0.67, "optB86b-vdW": -0.67}, "r²SCAN mean Bader charges, e": {"Ru": -2.96, "Al": 1.98}, "r²SCAN chemical potentials, in eV from the pure elements'": {"Ru-rich": {"Ru": 0.0, "Al": -1.28}, "Al-rich": {"Ru": -1.91, "Al": 0.0}}}, "sites": {"on the Ru site": {"solution energy, eV": {"against pure Ru": {"r²SCAN": 1.6, "PBEsol": 1.27, "RPBE": 1.49, "optB86b-vdW": 1.41}, "Ru-rich": {"r²SCAN": 1.6, "PBEsol": 1.27, "RPBE": 1.49, "optB86b-vdW": 1.41}, "Al-rich": {"r²SCAN": -0.31, "PBEsol": -0.4, "RPBE": -0.19, "optB86b-vdW": -0.27}}, "agreement": "r²SCAN, PBEsol, RPBE and optB86b-vdW put its value against pure Ru from 1.27 to 1.60 eV, a spread of 21% of r²SCAN's value.", "in r²SCAN": {"guest's nearest atoms' distances, Å": {"Al": [2.64, 2.64, 2.64, 2.64, 2.74, 2.74, 2.74, 2.74, 3.03], "Ru": [2.91, 3.03, 3.03, 3.03, 3.03]}, "guest's Bader charge, e": -1.32, "guest's Bader volume, Å³": 20.6, "guest's moment, μB": 0.0, "relaxation volume, Å³": 4.8, "those distances in the perfect crystal, Å": {"Al": [2.51, 2.51, 2.51, 2.51, 2.65, 2.65, 2.65, 2.65, 2.86], "Ru": [3.02, 3.08, 3.08, 3.08, 3.08]}, "guest's distance from the site, Å": 0.06, "largest move of a host atom, Å": 0.12, "strain energy of the fixed cell, eV": 0.01, "atoms around the guest (x y z from it, Å)": "Al 1.60 1.60 1.38; Al -1.59 1.59 1.38; Al -1.60 -1.59 1.38; Al 1.60 -1.59 1.38; Al 1.62 -1.61 -1.51; Al -1.62 -1.61 -1.51; Al -1.62 1.62 -1.51; Al 1.62 1.62 -1.51; Ru 0.00 0.00 -2.91; Ru 0.00 3.03 0.07; Al 0.00 0.00 3.03; Ru 0.00 -3.03 0.07; Ru -3.03 0.00 0.07; Ru 3.03 0.00 0.07"}}, "on the Al site": {"solution energy, eV": {"against pure Al": {"r²SCAN": 2.83, "PBEsol": 2.44, "RPBE": 2.54, "optB86b-vdW": 2.48}, "Ru-rich": {"r²SCAN": 1.55, "PBEsol": 1.33, "RPBE": 1.42, "optB86b-vdW": 1.36}, "Al-rich": {"r²SCAN": 2.83, "PBEsol": 2.44, "RPBE": 2.54, "optB86b-vdW": 2.48}}, "agreement": "r²SCAN, PBEsol, RPBE and optB86b-vdW put its value against pure Al from 2.44 to 2.83 eV, a spread of 14% of r²SCAN's value.", "in r²SCAN": {"guest's nearest atoms' distances, Å": {"Al": [2.58, 2.58, 2.58, 2.58, 3.02, 3.05, 3.05, 3.05, 3.05], "Ru": [2.7, 2.7, 2.7, 2.7, 2.85]}, "guest's Bader charge, e": -0.89, "guest's Bader volume, Å³": 17.6, "guest's moment, μB": 0.0, "relaxation volume, Å³": 3.6, "those distances in the perfect crystal, Å": {"Ru": [2.51, 2.51, 2.51, 2.51, 2.86], "Al": [2.7, 2.7, 2.7, 2.7, 2.77, 3.08, 3.08, 3.08, 3.08]}, "guest's distance from the site, Å": 0.23, "largest move of a host atom, Å": 0.22, "strain energy of the fixed cell, eV": 0.0, "atoms around the guest (x y z from it, Å)": "Al -1.51 -1.51 -1.44; Al 1.51 -1.51 -1.44; Al 1.51 1.51 -1.44; Al -1.51 1.51 -1.44; Ru -1.55 -1.55 1.58; Ru 1.55 -1.55 1.58; Ru 1.55 1.55 1.58; Ru -1.55 1.55 1.58; Ru 0.00 0.00 -2.85; Al 0.00 0.00 3.02; Al 0.00 -3.04 0.27; Al -3.04 0.00 0.27; Al 3.04 0.00 0.27; Al 0.00 3.04 0.27", "each Wyckoff site's energy over the lowest, with the quicker settings, eV": [["2a", 0.19], ["4e", 0.0]]}}}, "compared": {"Ru-rich": {"lowest of these sites": {"r²SCAN": "Al site", "PBEsol": "Ru site", "RPBE": "Al site", "optB86b-vdW": "Al site"}, "each route's highest saddle over the guest on its lowest site, eV": {"by Ru vacancies": {"r²SCAN": 5.81, "PBEsol": 5.52, "RPBE": 5.27, "optB86b-vdW": 5.4}, "by Al vacancies": {"r²SCAN": 2.9, "PBEsol": 2.91, "RPBE": 2.55, "optB86b-vdW": 2.66}}, "lowest of these routes": {"r²SCAN": "by Al vacancies", "PBEsol": "by Al vacancies", "RPBE": "by Al vacancies", "optB86b-vdW": "by Al vacancies"}}, "Al-rich": {"lowest of these sites": {"r²SCAN": "Ru site", "PBEsol": "Ru site", "RPBE": "Ru site", "optB86b-vdW": "Ru site"}, "each route's highest saddle over the guest on its lowest site, eV": {"by Ru vacancies": {"PBEsol": 3.84, "RPBE": 3.51, "optB86b-vdW": 3.68}, "by Al vacancies": {"r²SCAN": 7.32, "PBEsol": 6.83, "RPBE": 6.4, "optB86b-vdW": 6.52}}, "lowest of these routes": {"r²SCAN": "by Ru vacancies", "PBEsol": "by Ru vacancies", "RPBE": "by Ru vacancies", "optB86b-vdW": "by Ru vacancies"}}}, "notes_on_the_results": {"doubts": ["The route by Ru vacancies has doubts, which its own record lists.", "The route by Al vacancies has doubts, which its own record lists."]}, "run_times": ["r²SCAN relaxation of the perfect supercell, in our DFT code (125 atoms): 48 s on 16 vCPUs (AMD EPYC).", "r²SCAN single points at the full cutoff, on the fine mesh with a search for lower electronic states, and on the coarse mesh, in our DFT code, 3 runs (125 atoms): 29 to 31 s each on one H100.", "single points in PBEsol, RPBE, optB86b-vdW, in our DFT code, 3 runs (125 atoms): 11 to 12 s each on one H100.", "relaxations of a reference crystal or molecule in each functional, in our DFT code, 8 runs (1 to 5 atoms): 5 to 53 s each on 8 vCPUs (AMD EPYC, Intel Xeon).", "a search for single sites' forms with the learned potential PET-MAD-S 1.6, which only proposes structures, 2 runs (125 atoms): 68 to 164 s each on 4 vCPUs (AMD EPYC).", "r²SCAN relaxations of one site, in our DFT code, 2 runs (125 atoms): 49 to 96 s each on 8 vCPUs (AMD EPYC 9755)."]}